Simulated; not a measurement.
{"formula": "Cs2MnSnBr6", "space_group": "Fm-3m", "property": "effective masses", "method": {"name": "r²SCAN+U+rVV10 without spin–orbit coupling or phonons, as the bare bands' conductivity masses, averaged over each edge's carriers at 300 K", "program": "The DFT code and BoltzTraP2 26.3.1", "known_error": "We have no test on magnets, whose masses depend strongly on the functional and the U."}, "notes": ["The distance to the next band is the least at one k-point, among the states within 0.1 eV of the edge.", "The masses are averaged over magnetic domains.", "Spin–orbit coupling on its heavy atoms can change the masses markedly.", "The moments are held in their order, which a real crystal may have lost at 300 K. Another order, even of nearly the same energy, can halve or double a heavy mass.", "These masses can depend strongly on the U, and with the same U two codes differed by a quarter in one of our tests. Real carriers in such a crystal may hop as small polarons, which are left out.", "The remaining notes are on the crystal's structure and ground state.", "In our tests on five chlorides and bromides, the gap in r²SCAN with a U was up to 1.5 eV too narrow.", "r²SCAN+U+rVV10 can choose the wrong magnetic order, or give one to a crystal that really has none."], "structure": {"cell": {"a": 11.146}, "sites": [["Cs", "8c", 0.25, 0.25, 0.25], ["Mn", "4a", 0, 0, 0], ["Sn", "4b", 0.5, 0.5, 0.5], ["Br", "24e", 0.2394, 0, 0]], "relaxed_in": "r²SCAN+U+rVV10 (U = 1.7 eV on Mn)", "starting_structure": "a calculated one from the Alexandria database"}, "values": {"electron_mass_mₑ": 0.38, "electron_density_of_states_mass_mₑ": 0.88, "effective_density_of_conduction_states_at_300_K_per_cm3": 2.1e+19, "distance_to_the_next_conduction_band_of_its_spin_eV": 0.55, "hole_mass_mₑ": 1.2, "hole_density_of_states_mass_mₑ": 2.3, "effective_density_of_valence_states_at_300_K_per_cm3": 8.8e+19, "distance_to_the_next_valence_band_of_its_spin_eV": 0.34}, "ground_state": {"method": "r²SCAN+U+rVV10", "program": "dft", "energy_above_hull_meV_per_atom": 17, "magnetic_order": "antiferromagnetic"}, "notes_on_the_results": {"notes": ["The magnetic cell is twice as large as the crystal's primitive cell. That folds the bands, so the next band can be the same one, brought from another wavevector."]}, "run_times": {"this_property": ["r²SCAN+U+rVV10 single point with band energies, 6 runs (20 atoms, 64 k-points, spin-polarised): from 30 s (bands at 16 k-points) to 3.4 min (bands at 320 k-points) on 16 vCPUs (Intel Xeon), summing to 13 min.", "BoltzTraP2, band interpolation and Boltzmann transport (20 atoms, 8 bands, 438 irreducible k-points): 7 s on 4 vCPUs (Intel Xeon).", "Together these used 3.4 vCPU-hours."]}}